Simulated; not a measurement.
{"formula": "Rb2CdGeCl6", "space_group": "Fm-3m", "property": "refractive index and optical absorption", "method": {"name": "r²SCAN+rVV10 by independent particles, moved to HSE06's gap, without excitons, local fields, phonons or spin–orbit coupling", "program": "dft", "known_error": "In our tests on 54 crystals with direct gaps over 1.2 eV, it missed the refractive index measured below the gap by 3% on average, while Abbe numbers were about a quarter too high, and absorption near the edge was often only half the measured."}, "notes": ["The onsets share the error of HSE06's gap. In our tests on 31 oxides and halides of Zn, Cd, Ga, In, Ge, Sn or Sb, HSE06's gap was nearly always narrower than the measured one, by 0.55 eV on average.", "Coordinates of k are in the reciprocal axes of the conventional cell.", "The remaining notes are on the crystal's structure and ground state.", "The gap of a halide in r²SCAN+rVV10 is typically 25 to 35% too narrow, by our tests."], "structure": {"cell": {"a": 10.385}, "sites": [["Rb", "8c", 0.25, 0.25, 0.25], ["Cd", "4a", 0, 0, 0], ["Ge", "4b", 0.5, 0.5, 0.5], ["Cl", "24e", 0.2497, 0, 0]], "relaxed_in": "r²SCAN+rVV10", "starting_structure": "a calculated one from the Open Quantum Materials Database"}, "values": {"refractive_index_at_long_wavelengths": 1.93, "electronic_permittivity": 3.73, "refractive_index_at_589_nm": 2.02, "abbe_number": 12, "onset_of_direct_absorption_at_1_per_μm_eV": 3.52, "onset_above_band_gap_eV": 0.91, "onset_of_direct_absorption_at_10_per_μm_eV": 3.52, "direct_absorption_at_589_nm_per_μm": 0, "efficiency_of_an_ideal_solar_cell_0.5_μm_thick_by_direct_absorption_percent": 0.8}, "ground_state": {"method": "r²SCAN+rVV10", "program": "dft", "energy_above_hull_meV_per_atom": 42, "magnetic_order": "none"}, "notes_on_the_results": {"notes": ["Every transition is moved up by 0.59 eV, which makes the least direct gap 3.52 eV, as in HSE06. The band gap in HSE06 is 2.62 eV, and without phonons nothing is absorbed between the two.", "The transition across r²SCAN+rVV10's least direct gap, at a point near k = (0.66, 0.45, 0.39), is allowed: its Kane energy 2|p|²/m is 3.15 eV, as a mean over polarisations.", "Up to 11 eV, the mean ε₂, smoothed by 0.1 eV, has 5 peaks, of which the lowest in energy and the most prominent are 4.4 at 3.7 eV, 3.9 at 5.1 eV, 3.2 at 6.7 eV and 4.4 at 9.8 eV.", "Sunlight (AM1.5G) offers 4.9 mA/cm² above the band gap of 2.62 eV, of which a film 500 nm thick on a mirror, with no reflection at its front, absorbs 0.4 by direct transitions. With only the radiative loss of a perfect absorber with that gap, a film's efficiency would be 0.8%. With so indirect a gap a real film also absorbs with a phonon's help, as silicon does, and could be far more efficient."]}, "run_times": {"this_property": ["HSE06 single point with band energies (10 atoms, 3×3×3 k-mesh, bands at 4 k-points): 14 s on 16 vCPUs (Intel Xeon).", "r²SCAN+rVV10 single point with independent-particle optics (10 atoms, 4×4×4 k-mesh, 98 bands, k·p interpolation between the k-points): 23 s on 4 vCPUs (Intel Xeon).", "r²SCAN+rVV10 single point with independent-particle optics (10 atoms, 4×4×4 k-mesh, 1 k-point for the optics, 22 empty bands): 21 s on 4 vCPUs (Intel Xeon).", "Together these used 6.7 vCPU-minutes."]}}